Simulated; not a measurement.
{"formula": "SiP2", "space_group": "Pbam", "property": "band gap under pressure", "method": {"name": "r²SCAN+rVV10, from cells of slightly less and more volume with the shape and atoms relaxed, at 0 K", "program": "dft", "known_error": "In our tests of r²SCAN on nine mostly stiff crystals without moments, the gap's dE/d ln V was on average 1.0 eV from the measured one and its dE/dP 7 meV per GPa, though a soft crystal's error per GPa can be many times that."}, "notes": ["Its molecules, chains or layers are only weakly bound to one another, so the modulus, and any slope per GPa, is rough.", "The remaining notes are on the crystal's structure and ground state.", "The gap in r²SCAN+rVV10 is typically 20 to 30% too narrow, by our tests."], "caution": "Some of these results are doubtful; see the notes after them.", "values": {"gap_slope_with_pressure_meV_per_GPa": null, "gap_slope_with_log_volume_eV": null, "least_direct_gap_slope_with_log_volume_eV": null, "hydrostatic_bulk_modulus_GPa": 18.4}, "measured": ["Measured on SiP2 (phase not stated): bulk modulus 128.4 GPa (298 K)."], "structure": {"cell": {"a": 9.917, "b": 14.535, "c": 3.439}, "sites": [["Si", "4g", 0.093, 0.1505, 0], ["Si", "4h", 0.1895, 0.7661, 0.5], ["P", "4g", 0.1709, 0.2959, 0], ["P", "4g", 0.2277, 0.5529, 0], ["P", "4h", 0.0422, 0.8849, 0.5], ["P", "4h", 0.1109, 0.6145, 0.5]], "relaxed_in": "r²SCAN+rVV10", "starting_structure": "a calculated one from the Materials Project"}, "ground_state": {"method": "r²SCAN+rVV10", "program": "dft", "energy_above_hull_meV_per_atom": 23, "band_gap_eV": 1.39, "magnetic_order": "none"}, "notes_on_the_results": {"notes": ["With 2% less and more volume (steps of 0.02 in ln V), and the shape and atoms relaxed, the pressure changes by +0.40 and −0.34 GPa, which is a bulk modulus of 18.4 GPa. Each 1% of volume changes a by 0.50%, b by 0.46% and c by 0.04%.", "The r²SCAN+rVV10 gap changes by −97 meV when squeezed and by +61 meV when stretched. Those make no single slope. The squeezed side alone gives a dE/d ln V of 4.84 eV and the stretched side 3.07, and neither counts as a result.", "The least direct gap changes by −107 meV when squeezed and by +51 meV when stretched. Those make no single slope. The squeezed side alone gives a dE/d ln V of 5.36 eV and the stretched side 2.55, and neither counts as a result.", "The remaining notes are on the crystal's structure and ground state.", "The crystal lies 23 meV per atom above another structure of this formula, a measured one (COD 8104412) in space group Pa-3, whose strongest bonds, judged by their lengths, form a three-dimensional network."]}, "run_times": {"this_property": ["r²SCAN+rVV10 relaxation in a fixed cell, 6 runs (24 atoms, 84 k-points): from 11 s (2 steps) to 32 s (7 steps) on 16 vCPUs (AMD EPYC), summing to 2.0 min.", "r²SCAN+rVV10 single point with band energies, 3 runs (24 atoms, 20 k-points): from 8 s (bands at 53 k-points) to 12 s (bands at 54 k-points) on 16 vCPUs (AMD EPYC), summing to 30 s.", "Together these used 39 vCPU-minutes."]}}